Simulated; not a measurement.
{"formula": "Ti8Al3", "space_group": "C2/m", "property": "altermagnetism and spin splitting", "method": {"name": "r²SCAN", "program": "dft", "known_error": "Its classing of a given order agreed with a second analysis for all 137 antiferromagnets in our tests, so it is as sure as the calculated order and structure."}, "caution": "The crystal's structure or ground state is in some doubt; see the notes after the results.", "values": {"is_altermagnet": false, "largest_spin_moment_within_a_sphere_μB": 0.63}, "structure": {"cell": {"a": 9.422, "b": 3.902, "c": 10.308, "beta": 103.64}, "sites": [["Ti", "4i", 0.1871, 0, 0.2712], ["Ti", "4i", 0.272, 0, 0.9107], ["Ti", "4i", 0.3617, 0, 0.5466], ["Ti", "4i", 0.457, 0, 0.1834], ["Al", "2a", 0, 0, 0], ["Al", "4i", 0.0903, 0, 0.6348]], "relaxed_in": "r²SCAN", "starting_structure": "a calculated one from the Alexandria database"}, "ground_state": {"method": "r²SCAN", "program": "dft", "energy_above_hull_meV_per_atom": 34, "magnetic_order": "antiferromagnetic"}, "notes_on_the_results": {"notes": ["In the calculated order, spins are opposed in half of the Ti2–Ti2 pairs at 2.78 Å and in half of the Ti1–Ti2 pairs at 2.79 Å. An element's sites are numbered as they come in the structure. The real crystal's pattern can be another.", "It isn't an altermagnet, since a translation takes one spin's atoms to the other's, which makes the two spins' bands the same at every k-point. None of the orders that were searched is one.", "The remaining notes are on the crystal's structure and ground state.", "DFT often gives a metal weak moments that the real one lacks, so this one's may not be real.", "In its magnetic order, a distortion strains the crystal by up to 0.3% and shifts atoms by up to 0.01 Å, which is averaged out in the structure that is given."]}}